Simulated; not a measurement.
{"formula": "NiAu2GaO4", "space_group": "P-3m1", "property": "magnetic ground state among collinear orders", "method": {"name": "r²SCAN+U (U = 2.4 eV on Ni)", "program": "dft", "known_error": "On oxides and halides with a U in our tests, it told rightly whether a magnet has a net moment or is an antiferromagnet in 158 of 184, missed measured ordered moments by 0.3 μB on average, and gave an order to 10 of 11 that really have none. Its competing phases and elements may have used any of our builds. Put on one zero, their energies agreed within 0.13 meV per atom in nine of ten, but about one magnetic run in fifty ended in another state."}, "notes": ["The moments are spins alone, and a site's is that within a sphere whose radius is about 0.4 of its atom's shortest bond.", "A label such as O1 counts that element's sites, in the structure's order.", "The values with spin–orbit coupling rest on a further run, with no atom moved and the spins started along c. All the others leave it out."], "caution": "Some of these results are doubtful; see the notes after them.", "structure": {"cell": {"a": 2.99, "c": 12.189}, "sites": [["Ni", "1a", 0, 0, 0], ["Au", "2d", "1/3", "2/3", 0.2463], ["Ga", "1b", 0, 0, 0.5], ["O", "2d", "1/3", "2/3", 0.0827], ["O", "2d", "1/3", "2/3", 0.4184]], "relaxed_in": "r²SCAN+U (U = 2.4 eV on Ni)", "starting_structure": "a calculated one from the Open Quantum Materials Database"}, "values": {"magnetic_order": "antiferromagnetic", "kind_of_order_is_decided_in_this_method": true, "net_moment_μB_per_formula_unit": 0.0, "site_moments_μB": {"Ni": [1.45, -1.45], "O1": [0.06, -0.06]}, "with_spin_orbit": {"sizes_of_spin_moments_μB": {"Ni": 1.46}}, "without_it_on_the_same_k_points": {"sizes_of_spin_moments_μB": {"Ni": 1.45}}, "list_of_orders": [{"order": "the ground state's order (spins opposed in 2/3 of the Ni–Ni pairs at 2.99 Å, 2/3 at 5.18 Å and all at 12.19 Å)", "energy_meV_per_magnetic_atom": -2.4}, {"order": "spins opposed in none of the Ni–Ni pairs at 2.99 Å, none at 5.18 Å and all at 12.19 Å", "energy_meV_per_magnetic_atom": -0.8}, {"order": "parallel spins", "energy_meV_per_magnetic_atom": 0}, {"order": "spins opposed in 2/3 of the Ni–Ni pairs at 2.99 Å, 2/3 at 5.18 Å and none at 12.19 Å", "energy_meV_per_magnetic_atom": 0.1}]}, "ground_state": {"method": "r²SCAN+U", "program": "dft", "energy_above_hull_meV_per_atom": 3}, "notes_on_the_results": {"notes": ["By their coarse meshes of k-points, the list's energies can be several meV off.", "Spins are opposed in 2/3 of the Ni–Ni pairs at 2.99 Å. The spins form alternating (011) layers, 2.5 Å apart.", "This is the lowest state found from 16 collinear starts. The list's distances and energies, per Ni, are from rougher runs with fewer k-points, on the structure relaxed from parallel spins. With the two compared states relaxed and with the full k-points, this state lies 4.4 meV per Ni below parallel spins. The list leaves out further states, from +36 up.", "In its magnetic order, a distortion strains the crystal by up to 0.7% and shifts atoms by up to 0.03 Å, which is averaged out in the structure that is given. Before that averaging, Ni has 6 O (4 at 1.98 and 2 at 2.03 Å).", "The electrons with a U may settle in several states, and this is the lowest that a search found in this cell.", "The crystal comes out as a metal with its U, which suits insulators: a U favours moments, and an order of charges or orbitals that would open a gap can be missed."]}}